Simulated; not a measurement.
{"formula": "NiAuSi2", "space_group": "P-3m1", "property": "electric field gradients and quadrupole couplings", "method": {"name": "r²SCAN", "program": "our DFT code", "known_error": "These runs use's own PAW data, which differ from the ground state's."}, "notes": ["The gradients are for atoms at rest. Vzz is the tensor's principal value of largest size. A coupling is the size of eQVzz/h, for the isotope's tabulated quadrupole moment Q (Stone, IAEA, INDC(NDS)-0833, 2021).", "Spin–orbit coupling is left out, which can move the gradients at and beside Au. In our tests it moved some heavy elements' by next to nothing, and Bi's in Bi₂Se₃ by over half."], "caution": "Some of these results are doubtful; see the notes after them.", "structure": {"cell": {"a": 3.671, "c": 5.073}, "sites": [["Ni", "1a", 0, 0, 0], ["Au", "1b", 0, 0, 0.5], ["Si", "2d", "1/3", "2/3", 0.1753]], "relaxed_in": "r²SCAN", "starting_structure": "a guess, made by putting other elements into another crystal's structure, and relaxing or resizing it with learned potentials"}, "values": {"sites": {"Ni": {"Vzz_1e21_V_per_m2": 0.86, "asymmetry": 0.0, "isotope": "61Ni", "quadrupole_coupling_size_MHz": 3.38, "highest_NQR_line_MHz": 1.69}, "Au": {"Vzz_1e21_V_per_m2": -30.9, "asymmetry": 0.0, "Vzz_axis": "along c (towards a neighbouring Ni)", "isotope": "197Au", "quadrupole_coupling_size_MHz": 409, "highest_NQR_line_MHz": 204}, "Si": {"Vzz_1e21_V_per_m2": 2.89, "asymmetry": 0.0}}}, "ground_state": {"method": "r²SCAN", "program": "our DFT code", "energy_above_hull_meV_per_atom": 77, "magnetic_order": "none"}, "notes_on_the_results": {"notes": ["By Löwdin's projections in our DFT code, Au's d orbitals hold 9.53 electrons, and dxy + dx²−y² − (dxz + dyz)/2 − dz² is +0.05, with z along the axis of Vzz. These counts move charge from anions to cations, so they compare only between sites with like neighbours, and to about 0.03 electron. A positive imbalance makes Vzz more positive, but uneven p orbitals, which aren't counted, often outweigh it.", "The gradient at Au is less sure than the known error says. Those of linear gold(I) were 11 to 38% too small, and those of square-planar gold(III) up to 1.9 mm/s off, most of all where the measured one is near zero.", "The gradient at Ni is less sure than the known error says. In our repeats of gradients over 0.3 × 10²¹ V/m² that passed our other checks, our DFT code's and VASP's sizes differed by over a quarter at 17 of 48 sites of Ni, against 4% of the sites of most other elements.", "At Ni and Si, a coarser mesh of k-points may change the gradient by up to a quarter, or by 0.04 × 10²¹ V/m² where it is small."]}, "run_times": {"this_property": ["Our DFT code, r²SCAN single point with electric field gradients (4 atoms, 18,000 k-points): 1.7 min on 4 vCPUs (Intel Xeon).", "Our DFT code, r²SCAN single point with electric field gradients on a coarser k-mesh as a check (4 atoms, 7,744 k-points): 31 s on 4 vCPUs (Intel Xeon).", "Our DFT code, r²SCAN single point (4 atoms, 3,888 k-points): 19 s on 4 vCPUs (AMD EPYC).", "Together these used 10 vCPU-minutes."]}}